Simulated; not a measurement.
{"formula": "Na4PbO4", "space_group": "P-1", "property": "point defect", "of": {"defect": "interstitial Na"}, "method": {"name": "r²SCAN supercell at one k-point, searched from several starting structures in PBEsol, corrected for its size, and set against HSE06's band edges", "program": "VASP 6.6.1, with our DFT code for the band edges and the permittivity, and pydefect 0.10.1 for the correction"}, "notes": ["Charges from +1 to −1 were calculated, in a supercell of 54 atoms whose images lie 9.8 Å apart. There, at one mean-value k-point, away from Γ, VASP relaxed six defect structures with PBEsol, and then, with r²SCAN, the best at each charge that the defect held. A relaxation stops, often at its first step in the second functional, once it is predicted to gain under 4 meV more in the first or 8 meV in the second, and that gain is counted. One that runs out of steps may have up to 50 meV left. The size correction (after Kumagai and Oba) uses a static permittivity of 6.7 to 8.5 by axis.", "Only its likeliest places were calculated, so a lower one may have been missed. Only the nearest neighbours are listed, so longer bonds may be left out. In such a compound of Pb, HSE06's gap may be too wide as well as too narrow, and the levels' depths err with it. The edges' error also passes into the formation energies of charged states, and of those with a shallow or localised carrier.", "The remaining notes are on the crystal's structure and ground state.", "The gap in r²SCAN is typically 20 to 30% too narrow, by our tests."], "caution": "Some of these results are doubtful; see the notes after them.", "structure": {"cell": {"a": 5.931, "b": 5.936, "c": 8.965, "alpha": 70.93, "beta": 82.49, "gamma": 68.76}, "sites": [["Na", "2i", 0.2214, 0.1121, 0.2054], ["Na", "2i", 0.2357, 0.9808, 0.5677], ["Na", "2i", 0.2461, 0.564, 0.4086], ["Na", "2i", 0.2518, 0.7481, 0.9949], ["Pb", "2i", 0.225, 0.3389, 0.7709], ["O", "2i", 0.0107, 0.1155, 0.8041], ["O", "2i", 0.0147, 0.685, 0.6225], ["O", "2i", 0.3419, 0.348, 0.9734], ["O", "2i", 0.4915, 0.1996, 0.6146]], "relaxed_in": "r²SCAN", "starting_structure": "a calculated one from the Materials Project"}, "values": {"host_band_gap_eV": 2.81, "stable_charges": [1, 0], "further_charges_may_be_stable": true, "transition_levels": [{"charges": "+1/0", "above_valence_band_eV": null, "below_conduction_band_eV": null}], "formation_energy_with_fermi_level_at_valence_band_top_eV": {"+1": -1.61, "0": null}, "formation_energy_with_fermi_level_in_mid_gap_eV": -0.21, "growth_for_these_energies": {"favours_the_defect": "most", "chemical_potentials_from_elements_at_0_K_eV": {"Na": -1.2}, "in_equilibrium_with": ["the phases into which the crystal would decompose, in its place", "solid Na₂PbO₃ from the Materials Project", "solid Na₆PbO₅ from the Materials Project", "solid Na₆Pb₂O₅ (structure by analogy)"]}, "opposite_growth": {"chemical_potentials_from_elements_at_0_K_eV": {"Na": -1.51}, "in_equilibrium_with": ["the phases into which the crystal would decompose, in its place", "O₂ gas at 1000 K and 1 bar", "solid Na₂PbO₃ from the Materials Project", "solid Na₆PbO₅ from the Materials Project"], "adds_to_formation_energy_eV": 0.3}}, "ground_state": {"method": "r²SCAN", "program": "our DFT code", "energy_above_hull_meV_per_atom": 22, "magnetic_order": "none"}, "notes_on_the_results": {"notes": ["Aligned by the mean electrostatic potential, HSE06's valence-band top lies 0.70 eV below r²SCAN's, and its conduction-band bottom 0.30 eV above r²SCAN's, whose gap is 1.82 eV with the supercell's settings. These values leave out spin–orbit coupling, which hardly changes the ground state's gap. Unless it is said below, a deep level stays put while those edges move, so its depth changes by that edge's shift.", "The level (+1/0) isn't settled: at a charge of 0, the search for a trapped electron found only one that has at most a quarter of its orbital on any one atom, and whose depth this method can't give. Such a carrier can still be a small polaron that one atom shares with its neighbours. By r²SCAN or r²SCAN+rVV10, with the self-interaction taken out, most that we examined had over two thirds of their orbital on seven atoms. It isn't known whether the defect can turn negative.", "At a charge of +1, it has 4 O at 2.29 to 2.53 Å and 2 Na at 2.40 to 2.70 Å.", "These energies put the crystal 22 meV per atom above its competing phases of other formulas, which is within the functional's error, so it is taken as level with them, which narrows the chemical potentials' range or fixes them. From its element at 0 K, whatever else that would form, it costs 1.20 eV less.", "These further numbers aren't settled. At a charge of 0 the search for a trapped electron found one that is bound by 0.37 eV, but only 23% of it lies on its leading atom. The distortion that traps the electron costs 0.86 eV, so that its light would peak at 1.59 eV.", "These numbers aren't settled, and are only for information. With the Fermi level at the valence-band top, the formation energy came out at 1.09 eV or less at a charge of 0. A bound isn't a run's energy, but that of the next charge with a weakly bound carrier added.", "O₂ is taken as no richer than at 1000 K and 1 bar, and all else is at 0 K. With the Fermi level less than 1.61 eV above the valence-band top its energy is below zero, so it would form until it had pushed the Fermi level back.", "The remaining notes are on the crystal's structure and ground state.", "Learned potentials relaxed some other structures of this formula and put them higher, and DFT didn't calculate them, so one may still be lower."], "on_the_method": {"known_error": "This sort of defect wasn't checked systematically, but donors' levels deeper than 0.1 eV were 0.4 eV from measured ones on average, and anion vacancies' 0.6 eV; formation energies were 0.5 eV off for Schottky and Frenkel pairs, nearly all in halides, and a like calculation of neutral oxygen vacancies was 0.8 eV off."}}, "run_times": {"this_property": ["Our DFT code, r²SCAN single point (18 atoms, 32 k-points): 19 s on 4 vCPUs (AMD EPYC).", "Our DFT code, HSE06 single point (18 atoms, 32 k-points): 1.8 min on 16 vCPUs (AMD EPYC).", "Our DFT code, r²SCAN single point with band energies (18 atoms, 75 k-points, bands at 4 k-points): 8 s on 16 vCPUs (AMD EPYC).", "Our DFT code, r²SCAN DFPT Γ-point phonons, permittivity and Born charges with their ground state (18 atoms, 60 k-points, further k-points of its own for the field's response): 94 s on 16 vCPUs (AMD EPYC).", "pydefect, finite-size charge corrections, 13 runs: 2 to 3 s each on 4 vCPUs, summing to 29 s.", "Its runs, timed or not, include those on the perfect crystal, and any on an element, but not those behind its hull of competing phases."]}}